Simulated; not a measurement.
{"formula": "C6H6Cl2CuN4", "space_group": "P-1", "property": "electric field gradients and quadrupole couplings", "method": {"name": "r²SCAN+rVV10", "program": "dft", "known_error": "In our tests on 74 crystals, none a known magnet or with a U, 83 quadrupole couplings lay typically 10% from the measured ones, but small ones can be far off, and in four salts with nearly degenerate d orbitals Fe's Mössbauer splittings were mostly 1.6 to 3 times too large."}, "notes": ["The gradients are for atoms at rest. Vzz is the tensor's principal value of largest size. A coupling is the size of eQVzz/h, for the isotope's tabulated quadrupole moment Q (Stone, IAEA, INDC(NDS)-0833, 2021). A site's number counts its element's sites in the structure's order.", "The gradients are those of the magnetic state, whose order, uneven filling of the orbitals or slight distortion can give a site a gradient or an asymmetry that the structure's symmetry forbids. Where it makes a site's atoms differ, the largest is given. An NQR line leaves out the hyperfine field of that order, which would split it.", "Our tests had no ²H, and no ¹⁴N in a molecule. Where water or a CH₃, NH₃ or NH₄ group turns, a measured coupling is an average, and can be far smaller.", "The remaining notes are on the crystal's structure and ground state.", "Another structure of this formula may hold other molecules, as an isomer does, and then isn't a form of the same compound.", "Without a U, the gap in r²SCAN+rVV10 of a compound with moments on an open d shell can be several times too narrow.", "r²SCAN+rVV10 can choose the wrong magnetic order, or give one to a crystal that really has none."], "caution": "Some of these results are doubtful; see the notes after them.", "structure": {"cell": {"a": 6.693, "b": 7.91, "c": 9.668, "alpha": 67.99, "beta": 71.57, "gamma": 90.39}, "sites": [["Cu", "2i", 0.2052, 0.4217, 0.0588], ["C", "2i", 0.2131, 0.1786, 0.3778], ["C", "2i", 0.2158, 0.1369, 0.5292], ["C", "2i", 0.2377, 0.2803, 0.576], ["C", "2i", 0.2614, 0.4598, 0.4676], ["C", "2i", 0.263, 0.4914, 0.3159], ["C", "2i", 0.2973, 0.6835, 0.195], ["N", "2i", 0.2356, 0.3528, 0.2728], ["N", "2i", 0.307, 0.6716, 0.045], ["N", "2i", 0.3491, 0.8189, 0.928], ["N", "2i", 0.3889, 0.9431, 0.8129], ["H", "2i", 0.1682, 0.7591, 0.231], ["H", "2i", 0.1922, 0.0734, 0.3354], ["H", "2i", 0.1984, -0.0054, 0.61], ["H", "2i", 0.236, 0.253, 0.6951], ["H", "2i", 0.281, 0.5751, 0.4992], ["H", "2i", 0.4478, 0.757, 0.1787], ["Cl", "2i", 0.1652, 0.1363, 0.0686], ["Cl", "2i", 0.2067, 0.5498, 0.8068]], "relaxed_in": "r²SCAN+rVV10", "starting_structure": "a measured one from the Crystallography Open Database"}, "values": {"sites": {"Cu": {"Vzz_1e21_V_per_m2": -10.7, "asymmetry": 0.18, "Vzz_axis": "at 89° to its shortest bond (to N)", "isotope": "63Cu", "quadrupole_coupling_size_MHz": 57.0, "highest_NQR_line_MHz": 28.6}, "C1": {"Vzz_1e21_V_per_m2": -3.18, "asymmetry": 0.96}, "C2": {"Vzz_1e21_V_per_m2": 3.08, "asymmetry": 0.06}, "C3": {"Vzz_1e21_V_per_m2": 4.18, "asymmetry": 0.04}, "C4": {"Vzz_1e21_V_per_m2": 2.69, "asymmetry": 0.19}, "C5": {"Vzz_1e21_V_per_m2": 2.59, "asymmetry": 0.88}, "C6": {"Vzz_1e21_V_per_m2": 3.86, "asymmetry": 0.24}, "N1": {"Vzz_1e21_V_per_m2": -5.05, "asymmetry": 0.06, "isotope": "14N", "quadrupole_coupling_size_MHz": 2.5, "highest_NQR_line_MHz": 1.91}, "N2": {"Vzz_1e21_V_per_m2": 10.1, "asymmetry": 0.75, "isotope": "14N", "quadrupole_coupling_size_MHz": 5.01, "highest_NQR_line_MHz": 4.7}, "N3": {"Vzz_1e21_V_per_m2": 1.0, "asymmetry": 0.8, "isotope": "14N", "quadrupole_coupling_size_MHz": 0.493, "highest_NQR_line_MHz": 0.468}, "N4": {"Vzz_1e21_V_per_m2": 6.09, "asymmetry": 0.11, "isotope": "14N", "quadrupole_coupling_size_MHz": 3.01, "highest_NQR_line_MHz": 2.34}, "H1": {"Vzz_1e21_V_per_m2": 2.61, "asymmetry": 0.08, "isotope": "2H", "quadrupole_coupling_size_MHz": 0.18, "highest_NQR_line_MHz": 0.139}, "H2": {"Vzz_1e21_V_per_m2": 2.77, "asymmetry": 0.06, "isotope": "2H", "quadrupole_coupling_size_MHz": 0.191, "highest_NQR_line_MHz": 0.146}, "H3": {"Vzz_1e21_V_per_m2": 2.83, "asymmetry": 0.06, "isotope": "2H", "quadrupole_coupling_size_MHz": 0.196, "highest_NQR_line_MHz": 0.149}, "H4": {"Vzz_1e21_V_per_m2": 2.75, "asymmetry": 0.01, "isotope": "2H", "quadrupole_coupling_size_MHz": 0.19, "highest_NQR_line_MHz": 0.143}, "H5": {"Vzz_1e21_V_per_m2": 2.83, "asymmetry": 0.06, "isotope": "2H", "quadrupole_coupling_size_MHz": 0.196, "highest_NQR_line_MHz": 0.15}, "H6": {"Vzz_1e21_V_per_m2": 2.58, "asymmetry": 0.08, "isotope": "2H", "quadrupole_coupling_size_MHz": 0.178, "highest_NQR_line_MHz": 0.137}, "Cl1": {"Vzz_1e21_V_per_m2": 15.0, "asymmetry": 0.15, "isotope": "35Cl", "quadrupole_coupling_size_MHz": 29.6, "highest_NQR_line_MHz": 14.8}, "Cl2": {"Vzz_1e21_V_per_m2": 12.6, "asymmetry": 0.57, "isotope": "35Cl", "quadrupole_coupling_size_MHz": 24.9, "highest_NQR_line_MHz": 13.1}}}, "ground_state": {"method": "r²SCAN+rVV10", "program": "dft", "energy_above_hull_meV_per_atom": 330, "magnetic_order": "ferromagnetic", "kind_of_order_is_decided_in_this_method": false}, "notes_on_the_results": {"notes": ["By Löwdin's projections, Cu's d orbitals hold 9.38 electrons, and dxy + dx²−y² − (dxz + dyz)/2 − dz² is −0.53, with z along the axis of Vzz. These counts move charge from anions to cations, so they compare only between sites with like neighbours, and to about 0.03 electron. A positive imbalance makes Vzz more positive, but uneven p orbitals, which aren't counted, often outweigh it.", "Where the asymmetry is near 1, Vzz's sign and axis say little.", "The remaining notes are on the crystal's structure and ground state.", "Another structure of this formula, in space group P2_1, lies 150 meV per atom below the crystal.", "The magnetic order is undecided, since the lowest states are too close to rank with confidence.", "The gap depends on the order: in r²SCAN+rVV10 and on the same k-points, another state, with opposed spins and no net moment, has a gap that is 0.08 eV wider."]}, "run_times": {"this_property": ["r²SCAN+rVV10 single point with electric field gradients (38 atoms, 120 k-points, spin-polarised): 71 s on 16 vCPUs (AMD EPYC).", "r²SCAN+rVV10 single point (38 atoms, 120 k-points, spin-polarised): 94 s on 16 vCPUs (AMD EPYC).", "Together these used 44 vCPU-minutes."]}}